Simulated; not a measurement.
{"formula": "Cr2FeRhN", "space_group": "Pmm2", "property": "electric field gradients and quadrupole couplings", "method": {"name": "r²SCAN", "program": "dft", "known_error": "In our tests on 74 crystals, none a known magnet or with a U, 83 quadrupole couplings lay typically 10% from the measured ones, but small ones can be far off, and in four salts with nearly degenerate d orbitals Fe's Mössbauer splittings were mostly 1.6 to 3 times too large."}, "notes": ["The gradients are for atoms at rest. Vzz is the tensor's principal value of largest size. A coupling is the size of eQVzz/h, for the isotope's tabulated quadrupole moment Q (Stone, IAEA, INDC(NDS)-0833, 2021). A site's number counts its element's sites in the structure's order.", "The gradients are those of the magnetic state, whose order, uneven filling of the orbitals or slight distortion can give a site a gradient or an asymmetry that the structure's symmetry forbids. Where it makes a site's atoms differ, the largest is given. An NQR line leaves out the hyperfine field of that order, which would split it.", "The remaining notes are on the crystal's structure and ground state.", "A non-collinear magnetic order, of which none was calculated, may be lower.", "r²SCAN can give a metal moments that are too large, or that the real one lacks, and can choose the wrong order.", "r²SCAN puts the magnetic metals Cr, Fe and Co too low in energy beside many of their compounds, so this crystal's energy above the hull may be too high."], "caution": "Some of these results are doubtful; see the notes after them.", "structure": {"cell": {"a": 3.866, "b": 3.892, "c": 3.919}, "sites": [["Cr", "1a", 0, 0, 0], ["Cr", "1c", 0.5, 0, 0.4615], ["Fe", "1b", 0, 0.5, 0.5283], ["Rh", "1d", 0.5, 0.5, 0.9884], ["N", "1a", 0, 0, 0.5061]], "relaxed_in": "r²SCAN", "starting_structure": "a calculated one from the Alexandria database"}, "values": {"sites": {"Cr1": {"Vzz_1e21_V_per_m2": -5.44, "asymmetry": 0.35, "isotope": "53Cr", "quadrupole_coupling_size_MHz": 19.7, "highest_NQR_line_MHz": 10.1}, "Cr2": {"Vzz_1e21_V_per_m2": -6.17, "asymmetry": 0.31, "isotope": "53Cr", "quadrupole_coupling_size_MHz": 22.4, "highest_NQR_line_MHz": 11.4}, "Fe": {"Vzz_1e21_V_per_m2": -3.99, "asymmetry": 0.34}, "Rh": {"Vzz_1e21_V_per_m2": -3.35, "asymmetry": 0.24}, "N": {"Vzz_1e21_V_per_m2": 2.92, "asymmetry": 0.2, "Vzz_axis": "along b (towards a neighbouring Fe)", "isotope": "14N", "quadrupole_coupling_size_MHz": 1.44, "highest_NQR_line_MHz": 1.15}}}, "ground_state": {"method": "r²SCAN", "program": "dft", "energy_above_hull_meV_per_atom": 177, "magnetic_order": "antiferromagnetic", "kind_of_order_is_decided_in_this_method": false}, "notes_on_the_results": {"notes": ["By Löwdin's projections, N's p orbital along the axis of Vzz holds 1.40 electrons, and the two across it 1.48 each on average. These counts move charge from anions to cations, so they compare only between sites with like neighbours, and to about 0.03 electron. In our tests an imbalance of under 0.2 electron followed the gradient poorly.", "At Cr1, Cr2, Fe and Rh, a coarser mesh of k-points may change the gradient by up to a quarter, or by 0.04 × 10²¹ V/m² where it is small.", "The remaining notes are on the crystal's structure and ground state.", "The crystal's relaxation began in space group P4/mmm with 5 atoms in the primitive cell, and didn't keep that symmetry.", "The magnetic order is undecided, since the lowest states are too close to rank with confidence."]}, "run_times": {"this_property": ["r²SCAN single point with electric field gradients, 2 runs (10 atoms, spin-polarised): 54 s (1,568 k-points) and 1.9 min (3,328 k-points) on 16 vCPUs (AMD EPYC).", "r²SCAN single point (10 atoms, 800 k-points, spin-polarised): 38 s on 16 vCPUs (AMD EPYC).", "Together these used 54 vCPU-minutes."]}}